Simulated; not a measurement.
{"formula": "Y5AlSe4", "space_group": "I4/m", "property": "electric field gradients and quadrupole couplings", "method": {"name": "r²SCAN", "program": "dft", "known_error": "In our tests on 74 crystals, 83 quadrupole couplings of various elements lay typically 10% from the measured ones, and within 25% four times in five, though small ones can be far off."}, "notes": ["The gradients are for atoms at rest. Vzz is the tensor's principal value of largest size. A coupling is the size of eQVzz/h, for the isotope's tabulated quadrupole moment Q (Stone, IAEA, INDC(NDS)-0833, 2021). A site's number counts its element's sites in the structure's order."], "caution": "Some of these results are doubtful; see the notes after them.", "values": {"sites": {"Y1": {"Vzz_1e21_V_per_m2": -8.05, "asymmetry": 0.0}, "Y2": {"Vzz_1e21_V_per_m2": -4.52, "asymmetry": 0.14}, "Al": {"Vzz_1e21_V_per_m2": 0.73, "asymmetry": 0.0, "Vzz_axis": "along c (towards a neighbouring Y)", "isotope": "27Al", "quadrupole_coupling_size_MHz": 2.59, "highest_NQR_line_MHz": 0.778}, "Se": {"Vzz_1e21_V_per_m2": 2.12, "asymmetry": 0.6}}}, "structure": {"cell": {"a": 9.237, "c": 5.807}, "sites": [["Y", "2a", 0, 0, 0], ["Y", "8h", 0.2044, 0.4021, 0], ["Al", "2b", 0, 0, 0.5], ["Se", "8h", 0.0983, 0.6973, 0]], "relaxed_in": "r²SCAN", "starting_structure": "a calculated one from the Alexandria database"}, "ground_state": {"method": "r²SCAN", "program": "dft", "energy_above_hull_meV_per_atom": 3, "magnetic_order": "none"}, "notes_on_the_results": {"notes": ["By Löwdin's projections, Al's p orbital along the axis of Vzz holds 0.88 electrons, and the two across it 0.95 each on average. These counts move charge from anions to cations, so they compare only between sites with like neighbours, and to about 0.03 electron. In our tests an imbalance of under 0.2 electron followed the gradient poorly.", "At Y1, Y2 and Se, a coarser mesh of k-points may change the gradient by up to a quarter, or by 0.04 × 10²¹ V/m² where it is small."]}, "run_times": {"this_property": ["r²SCAN single point with electric field gradients, 2 runs (10 atoms): 10 s (768 k-points) and 20 s (2,048 k-points) on 16 vCPUs (AMD EPYC).", "r²SCAN single point (10 atoms, 360 k-points): 30 s on 4 vCPUs (AMD EPYC).", "Together these used 10 vCPU-minutes."]}}